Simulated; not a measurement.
{"formula": "Ca2Ir3Sn5", "space_group": "Cmc2_1", "property": "Mössbauer parameters", "of": {"nucleus": "193Ir"}, "method": {"name": "r²SCAN", "program": "dft", "known_error": "These runs use's own PAW data, which differ from the ground state's."}, "notes": ["Spin–orbit coupling is left out, which can move the gradients at and beside Ir and Sn. In our tests it moved some heavy elements' by next to nothing, and Bi's in Bi₂Se₃ by over half."], "values": {"sites": {"Ir1": {"isomer_shift_mm_per_s": 0.18, "quadrupole_splitting_mm_per_s": 1.59, "Vzz_1e21_V_per_m2": 10.2, "asymmetry": 0.33, "Vzz_axis": "towards a neighbouring Sn"}, "Ir2": {"isomer_shift_mm_per_s": -0.23, "quadrupole_splitting_mm_per_s": 0.78, "Vzz_1e21_V_per_m2": 4.79, "asymmetry": 0.55, "Vzz_axis": "towards a neighbouring Sn"}, "Ir3": {"isomer_shift_mm_per_s": 0.05, "quadrupole_splitting_mm_per_s": -1.68, "Vzz_1e21_V_per_m2": -10.2, "asymmetry": 0.63, "Vzz_axis": "at 63° to its shortest bond (to Sn)"}}, "mean_isomer_shift_mm_per_s": 0.0}, "structure": {"cell": {"a": 4.438, "b": 26.488, "c": 7.245}, "sites": [["Ca", "4a", 0, 0.0218, 0], ["Ca", "4a", 0, 0.3261, 0.03], ["Ir", "4a", 0, 0.1056, 0.7474], ["Ir", "4a", 0, 0.2762, 0.5343], ["Ir", "4a", 0, 0.4492, 0.7848], ["Sn", "4a", 0, 0.0982, 0.3729], ["Sn", "4a", 0, 0.2054, 0.8208], ["Sn", "4a", 0, 0.2092, 0.2458], ["Sn", "4a", 0, 0.379, 0.4965], ["Sn", "4a", 0, 0.4521, 0.1664]], "relaxed_in": "r²SCAN", "starting_structure": "a calculated one from the Alexandria database"}, "ground_state": {"method": "r²SCAN", "program": "dft", "energy_above_hull_meV_per_atom": 35, "magnetic_order": "none"}, "notes_on_the_results": {"notes": ["The parameters are for atoms at rest. Velocities are for the γ ray of 73 keV. The splitting has the sign of eQVzz, for the ground level's tabulated quadrupole moment Q of +751 mb (Stone, IAEA, INDC(NDS)-0833, 2021). A site's number counts its element's sites in the structure's order.", "By Löwdin's projections in the DFT code, Ir1's d orbitals hold 8.25 electrons, and dxy + dx²−y² − (dxz + dyz)/2 − dz² is 0.00, with z along the axis of Vzz; Ir2's d orbitals hold 8.23 electrons, and dxy + dx²−y² − (dxz + dyz)/2 − dz² is −0.01, with z along the axis of Vzz; Ir3's d orbitals hold 8.28 electrons, and dxy + dx²−y² − (dxz + dyz)/2 − dz² is +0.01, with z along the axis of Vzz. These counts move charge from anions to cations, so they compare only between sites with like neighbours, and to about 0.03 electron. A positive imbalance makes Vzz more positive, but uneven p orbitals, which aren't counted, often outweigh it.", "The isomer shift is against Ir metal, from the density at the nucleus by a straight line that is fitted to the measured shifts of 7 sites. So few sites make the known error itself unsure, and five of them are complex ions, which we calculated in salts of our own choice."]}, "run_times": {"this_property": ["r²SCAN single point with electric field gradients (20 atoms, 450 k-points): 6.3 min on 4 vCPUs (Intel Xeon).", "r²SCAN single point with electric field gradients on a coarser k-mesh as a check (20 atoms, 288 k-points): 6.0 min on 4 vCPUs (Intel Xeon).", "r²SCAN single point (20 atoms, 288 k-points): 81 s on 16 vCPUs (Intel Xeon).", "Together these used 71 vCPU-minutes."]}}